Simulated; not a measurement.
{"formula": "CaZn(TeO3)2", "space_group": "C2/c", "property": "lattice thermal conductivity", "of": {"temperature_K": 600}, "method": {"name": "the phonons' Boltzmann equation with three-phonon, four-phonon and isotope scattering, and wave-like tunnelling between branches, on forces from r²SCAN+rVV10", "program": "The DFT code, phono3py 4.13 and FourPhonon 1.3, with our own scripts for the force constants", "known_error": "In our tests near 300 K, some in PBEsol, crystals that were too anharmonic for this method or had imaginary modes came out at 0.3 to 4 times the measured value."}, "notes": ["The crystal is taken as perfectly ordered, and any mixing of its elements on one kind of site, as in a solid solution, would usually lower the conductivity, and greatly if their masses differ widely.", "An element's sites are numbered in the order in which the structure lists them.", "Wavevectors q are in the reciprocal axes of the conventional cell. After ≡ comes the shortest equivalent one.", "The values leave out spin–orbit coupling.", "The remaining notes are on the crystal's structure and ground state.", "The gap in r²SCAN+rVV10 is typically 20 to 30% too narrow, by our tests."], "caution": "Some of these results are doubtful; see the notes after them.", "values": {"conductivity_W_per_m_K": null}, "structure": {"cell": {"a": 8.613, "b": 13.644, "c": 5.803, "beta": 98.61}, "sites": [["Ca", "4e", 0, 0.1579, 0.25], ["Zn", "4e", 0, 0.7512, 0.25], ["Te", "8f", 0.2032, 0.4076, 0.1658], ["O", "8f", 0.0831, 0.2975, 0.0477], ["O", "8f", 0.1528, 0.1621, 0.6237], ["O", "8f", 0.1817, 0.0714, 0.0746]], "relaxed_in": "r²SCAN+rVV10", "starting_structure": "a calculated one from the Alexandria database"}, "ground_state": {"method": "r²SCAN+rVV10", "program": "dft", "energy_above_hull_meV_per_atom": 77, "magnetic_order": "none"}, "notes_on_the_results": {"notes": ["The conductivity isn't settled, since at 600 K the calculated widths of its phonons are on average 11.5% of their frequencies, and we trust this perturbation theory only up to 8%. Without four-phonon scattering, whose calculated rates are unsure once they are so high, the mean width would be 7.0%. The fitted force constants give no imaginary phonon.", "Much of the heat would pass by tunnelling between modes, which this method overestimates in a crystal of weakly bound layers, chains or molecules. The solution itself came to 0.90 W/(m K), as a mean over directions. That and the figures below may be far off, and count as no values. In our tests, crystals that were too anharmonic mostly came out at 0.4 to 0.9 times their measured conductivities, but CuI at 4 times. The force constants were fitted to the forces in 70 randomly displaced supercells, with Born charges found by perturbation theory with r²SCAN.", "By direction, the solution came to 0.85 W/(m K) along a, 0.61 along b and 1.19 along c, and its principal values are 0.61, 0.83 and 1.25. The lowest lies along b. The lowest isn't settled, since much of it is tunnelling between modes, which this method overestimates across weakly bound layers or chains.", "The heat capacity is 2.29 MJ/(m³ K). In displacements as large as classical thermal motion's, the cubic forces are 24% of the harmonic ones. The strongest bonds set that figure, which says little of a loosely held atom. Over all the modes, most of which carry little heat, the phonons' widths are on average 11.5% of their frequencies, and would be 7.0% without four-phonon scattering. Four-phonon collisions make 34% of the scattering of those that carry the heat.", "Half of the heat is carried by phonons below 42 cm⁻¹, and nine tenths below 264, in a spectrum that reaches 813 and whose widest gap runs from 468 to 680. Half is carried by free paths of over 2.1 nm, in modes that hold 1.7% of the heat capacity. Half is carried by phonons that are faster than 1.7 km/s, and half by those that live longer than 1.3 ps. These medians follow whichever modes still carry the heat, so more scattering can raise them.", "By frequency, in steps of 50 cm⁻¹ from zero, the shares of the heat are 55, 18, 6, 5, 5, 4, 2, 0 and 1%, with 4% above 450. By branch, counted from the lowest at each wavevector, the first 6 carry 18, 21, 19, 4, 3 and 2%, and the other 54 together 33%.", "These are the 8 modes with the largest shares of the heat on this mesh of 378 wavevectors, each with its number of equivalent wavevectors, its frequency, speed and lifetime, and their joint share: branch 3 at q = (1/7, 0, 0), ×2, 20 cm⁻¹, 3.5 km/s, 9.3 ps, 2.8%; branch 1 at q = (1/7, 0, 0), ×2, 12 cm⁻¹, 3.0 km/s, 13 ps, 2.7%; branch 3 at q = (0, 0, 1/9), ×2, 32 cm⁻¹, 4.8 km/s, 3.6 ps, 2.4%; branch 3 at q = (0, 1/3, 1/9), ×4, 38 cm⁻¹, 4.2 km/s, 1.9 ps, 2.1%; branch 2 at q = (1/7, 1/3, 0), ×4, 18 cm⁻¹, 1.9 km/s, 7.0 ps, 1.6%; branch 2 at q = (0, 0, 1/9), ×2, 12 cm⁻¹, 2.1 km/s, 12 ps, 1.6%; branch 2 at q = (1/7, 0, −1/9), ×2, 18 cm⁻¹, 2.3 km/s, 10 ps, 1.5%; branch 2 at q = (0, 1/3, 1/9), ×4, 21 cm⁻¹, 1.9 km/s, 5.5 ps, 1.3%. The modes nearest Γ also stand for the longer waves that the mesh misses, so their shares, and those of the lowest frequencies, depend on the mesh. The four-phonon rates are sampled at random, so the lifetime and share of a mode that is scattered mostly that way can be far off.", "It would be 25% higher without four-phonon scattering, the same with one isotope of each element, and the same by relaxation times, which treat every collision as resisting the flow. Tunnelling between modes gives 58% of it, or 0.52 W/(m K), which is left out of the shares of the heat above. Our own correction for the longest sound waves, which phono3py's mesh samples poorly, gives 4% of the conductivity. In grains of 100 nm, whose walls scatter every phonon, it is 0.87 W/(m K), or 97% as much. That includes 0.52 W/(m K) of tunnelling, which was calculated again with the walls' scattering added to the modes' widths. Of the heat in those grains, tunnelling aside, half is carried below 46 cm⁻¹ and nine tenths below 272, and the lowest three branches carry 55%. Tunnelling isn't calculated again for the mean values without four-phonon scattering and with one isotope of each element, but is held at 0.52 W/(m K).", "By the fitted force constants, the lowest optical mode at Γ is 41 cm⁻¹, with 38% of its kinetic energy on O (16% on O3 and 13% on O2), 37% on Zn and 18% on Te; and the lowest mode of the waves that double the cell, at the zone-boundary point q = (1, 0, 0) ≡ (0, 1, 0), is 24 cm⁻¹, with 48% of its kinetic energy on Te, 23% on O and 20% on Zn. Under 40 cm⁻¹ the fit can be off by tens of cm⁻¹, and can hide a weak instability. A mode can be low because its atoms are heavy, so these shares needn't show which atom is held most loosely.", "At 600 K its phonons are strongly damped. Heat then also shifts their frequencies, which is left out, and can change the value by a third or more.", "A separate calculation of its harmonic spectrum, by frozen waves, found no imaginary mode at its own wavevectors."]}, "run_times": {"this_property": ["Drawing of randomly displaced supercells: 3 s on 4 vCPUs (AMD EPYC).", "r²SCAN+rVV10 single point, 74 runs: from 8 s (60 atoms, 4 k-points) to 33 s (100 atoms, 2×2×2 k-mesh) on 16 vCPUs, summing to 18 min.", "r²SCAN DFPT permittivity and Born charges with their ground state (20 atoms, 24 k-points, further k-points of its own for the field's response): 15 s on 16 vCPUs (AMD EPYC).", "phono3py and FourPhonon, phonon Boltzmann transport with three-phonon scattering and randomly sampled four-phonon processes, after a fit of force constants to given forces (20 atoms, 378 three-phonon q-points): 12 min on 16 vCPUs (AMD EPYC).", "Together these used 8.3 vCPU-hours."]}}